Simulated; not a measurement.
{"formula": "ScRh3", "space_group": "Pm-3m", "property": "relaxed structure and ground state", "method": {"name": "vdW-DF-cx", "program": "VASP 6.6.1", "in_general": "The crystal is relaxed with density functional theory in VASP, a plane-wave PAW code, using vdW-DF-cx, a nonlocal van der Waals functional, with spin. DFT starts from a learned potential's guess (PET-MAD or PET-OMat) where that lies near the starting structure, and from the starting structure too where the guess goes far. A few collinear magnetic orders are tried wherever a moment survives, and the relaxation keeps the starting symmetry unless such an order lowers it. All this is at 0 K, for perfectly ordered crystals, without zero-point energy, spin–orbit coupling or a Hubbard U. VASP gives the energies, forces and stresses, and our own optimiser moves the atoms and the cell, with the stress corrected for the finite cutoff."}, "values": {"volume_Å3_per_atom": 14.58, "density_g_per_cm3": 10.07, "formation_energy_eV_per_atom": -0.612, "band_gap_eV": 0.0, "magnetic_order": "none"}, "structure": {"cell": {"a": 3.878}, "sites": [["Sc", "1a", 0, 0, 0], ["Rh", "3c", 0, 0.5, 0.5]], "relaxed_in": "vdW-DF-cx", "starting_structure": "a measured one from the Crystallography Open Database", "before_relaxation": {"space_group": "Pm-3m", "cell": {"a": 3.9}, "sites": [["Sc", "1a", 0, 0, 0], ["Rh", "3c", 0, 0.5, 0.5]]}}, "measured": ["Measured at an unlisted temperature: a = 3.900 Å (Dwight et al., Acta Crystallographica 14, 75, 1961; COD 2310176). The relaxed volume is 1.7% smaller."], "notes_on_the_results": {"notes": ["Relaxed ScRh₃: space group Pm-3m, 4 atoms in the primitive cell, 14.58 Å³ per atom, 10.07 g/cm³", "Neighbours: Sc has 12 Rh at 2.74 Å [cuboctahedron]. Rh has 4 Sc at 2.74 Å and 8 Rh at 2.74 Å [cuboctahedron]. The shortest Sc–Sc distance is 3.88 Å.", "Formation energy: −0.612 eV per atom, from hcp Sc (space group P6_3/mmc) and fcc Rh (space group Fm-3m).", "Magnetism: no moments. No lower state came from starting with parallel spins.", "Band gap (vdW-DF-cx): none, so it is a metal. The density of states at the Fermi level, averaged over about 0.1 eV, is 0.95 per eV per atom."]}, "run_times": {"this_calculation": ["VASP, vdW-DF-cx single point, 3 runs (4 atoms, light settings): from 21 s (500 k-points) to 31 s (500 k-points, spin-polarised) on 16 vCPUs (AMD EPYC), summing to 78 s.", "The learned potential PET-OMat, finite-difference Hessian to precondition DFT's relaxation, 2 runs (4 atoms): 18 to 21 s each on 4 vCPUs (AMD EPYC).", "VASP, vdW-DF-cx relaxation, 2 runs (4 atoms, 3 steps): 63 s (500 k-points) and 2.0 min (2,048 k-points) on 16 vCPUs.", "VASP, vdW-DF-cx single point with band energies (4 atoms, 686 k-points, bands at 85 k-points): 37 s on 16 vCPUs (AMD EPYC).", "Together these used 83 vCPU-minutes."]}}